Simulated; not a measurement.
{"formula": "AlSbSe3", "space_group": "Cmc2_1", "property": "dielectric response", "method": {"name": "r²SCAN perturbation theory for the field, and r²SCAN+rVV10 finite displacements for the vibrations, at 0 K", "program": "dft", "known_error": "In our tests against measurements, in r²SCAN, electronic permittivities of main-group and closed-shell compounds were typically 4% too high (65 crystals), and static ones from 20 to 40 were 16% off (20, mostly measured at room temperature)."}, "notes": ["The indices and the reflectance, at normal incidence, hold well below the gap and above the vibrations, and the polarisability is by Clausius and Mossotti's relation. A single permittivity is a mean over directions, and the single index and the reflectance follow from the mean electronic permittivity. The principal indices are listed lowest first, and the birefringence is their spread.", "Tensors have x along a and y in the plane of a and b, and a Born tensor is that of the atom at its site's listed position, with a row for each direction of the field. An element's sites are numbered in the structure's order.", "The listed frequencies are harmonic, at Γ and transverse, with each degenerate set given once. Stability away from Γ wasn't calculated.", "The values leave out spin–orbit coupling.", "The remaining notes are on the crystal's structure and ground state.", "The gap in r²SCAN+rVV10 is typically 20 to 30% too narrow, by our tests.", "With spin–orbit coupling a gap in r²SCAN+rVV10 is usually too narrow, so it needn't be nearer the real one than the gap without."], "caution": "Some of these results are doubtful; see the notes after them.", "structure": {"cell": {"a": 3.969, "b": 21.925, "c": 6.336}, "sites": [["Al", "4a", 0, 0.1111, 0], ["Sb", "4a", 0, 0.3423, 0.0627], ["Se", "4a", 0, 0.0859, 0.3596], ["Se", "4a", 0, 0.2091, 0.8424], ["Se", "4a", 0, 0.4365, 0.3355]], "relaxed_in": "r²SCAN+rVV10", "starting_structure": "a calculated one from the Alexandria database"}, "values": {"static_permittivity": 21.2, "electronic_permittivity": 8.3, "ionic_permittivity": 12.9, "refractive_index": 2.88, "principal_refractive_indices": [2.609, 2.85, 3.155], "birefringence": 0.546, "reflectance_below_the_gap": 0.235, "electronic_polarisability_Å3_per_formula_unit": 23.3, "static_permittivity_tensor": [[39.3, 0, 0], [0, 8.82, 0], [0, 0, 15.5]], "electronic_permittivity_tensor": [[9.96, 0, 0], [0, 6.81, 0], [0, 0, 8.12]], "born_charges_e": [{"site": "Al", "mean": 2.26, "tensor": [[2.33, 0, 0], [0, 0.77, -0.19], [0, -1.11, 3.67]]}, {"site": "Sb", "mean": 4.32, "tensor": [[6.3, 0, 0], [0, 2.92, -0.33], [0, 0.11, 3.74]]}, {"site": "Se1", "mean": -2.38, "tensor": [[-3.11, 0, 0], [0, -0.92, -0.75], [0, -0.57, -3.11]]}, {"site": "Se2", "mean": -2.48, "tensor": [[-3.27, 0, 0], [0, -1.85, -0.72], [0, -0.47, -2.33]]}, {"site": "Se3", "mean": -1.72, "tensor": [[-2.26, 0, 0], [0, -0.92, -0.64], [0, -0.69, -1.98]]}], "infrared_active_frequencies_cm-1": [27, 49, 71, 75, 77, 108, 111, 119, 133, 142, 144, 156, 164, 194, 194, 199, 201, 277, 343, 345, 407, 408], "permittivity_that_each_adds": [0.07, 0.49, 0.0, 7.34, 0.07, 1.55, 0.0, 0.03, 0.46, 0.22, 0.02, 1.42, 0.03, 0.09, 0.18, 0.01, 0.01, 0.45, 0.05, 0.04, 0.38, 0.01], "other_optical_frequencies_cm-1": [18, 66, 105, 131, 277], "highest_polar_longitudinal_frequency_cm-1": 438}, "ground_state": {"method": "r²SCAN+rVV10", "program": "dft", "energy_above_hull_meV_per_atom": 32, "magnetic_order": "none"}, "notes_on_the_results": {"notes": ["Light that passes straight through the layers has indices of 2.850 and 3.155, which differ by 0.305.", "For a field straight across the layers the static permittivity is 8.82. Of the 12.9 that the ions add to the mean permittivity, 7.34 comes from the vibration at 75 cm⁻¹ (kinetic energy 63% Sb and 30% Se), 1.55 from that at 108 cm⁻¹ (88% Se and 10% Al) and 1.42 from that at 156 cm⁻¹ (53% Sb and 47% Se). The lowest vibration that adds 0.1 or more is at 49 cm⁻¹ (70% Se and 21% Sb), and adds 0.49. The polar vibrations' mean frequency, weighted by what each adds and taken over inverse squares, is 85 cm⁻¹. That leaves out those under 49 cm⁻¹, which together add only 0.07.", "The lowest optical vibration's kinetic energy is 56% Se and 38% Sb, and the highest one's 84% Al and 14% Se.", "The lowest frequency is too near zero to tell whether the crystal would distort, since for such a vibration a real one under 20 cm⁻¹ can't be told from an imaginary one.", "In this method a strain lowers the structure's energy, so it is mechanically unstable, and these values are for it undistorted."]}, "run_times": {"this_property": ["r²SCAN+rVV10 finite-difference Γ-point phonons with their ground state (10 atoms, 60 k-points): 80 s on 16 vCPUs (Intel Xeon).", "r²SCAN DFPT permittivity and Born charges with their ground state (10 atoms, 60 k-points, further k-points of its own for the field's response): 74 s on 4 vCPUs (AMD EPYC 9R45).", "Together these used 26 vCPU-minutes."]}}